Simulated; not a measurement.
{"step": "Rh(cyclo[CH2CH2CHCHCH2CHCHCH])(EtCp)* → Rh(EtCp)* + cyclo[CH2CH2CHCHCH2CHCHCH]*", "abbreviations": {"EtCp": "ethylcyclopentadienyl, C7H9"}, "face": "Rh(100)", "about": "Part of a network of reactions for the thermal atomic layer deposition of Rh on itself. The slab was cut from the crystal at rev-vdW-DF2's lattice (a = 3.811 Å), and is 7.6 Å thick, with its lowest 60% of atoms held. In rev-vdW-DF2 its surface energy is 14% above that of the lowest face that was tried, (111). In rev-vdW-DF2's tests of this slab with Cl, CO and an adatom, a finer k-mesh than the energies' moved an energy of adsorption by up to 0.01 eV (0.6%), a wider cell (where the site was the same) by 0.007 eV (0.4%), and more held layers by 0.02 eV (1.1%), where the percentages are of those energies' mean size.", "method": "Plane-wave PAW DFT in our DFT code. rev-vdW-DF2 made the structures and vibrations, from starts that learned potentials proposed, and r²SCAN+rVV10, optB88-vdW and RPBE are single points on those structures. optB88-vdW is close kin to rev-vdW-DF2, so their agreement shows little, and RPBE has no dispersion, so it binds large fragments too weakly. A star marks what is adsorbed. Each fragment is alone in its cell on a clean face, where a film that grows is crowded and rough. Energies are electronic, with no zero-point energy unless they say so. The slab is Rh125, with its lowest 75 atoms held, in a cell of 1.82 nm² by 27.5 Å, with a dipole correction. Its k-mesh is 2×2 shifted for structures and 3×3 shifted for energies, which are extrapolated from a Gaussian smearing of 0.2 eV. Each energy had a search for lower electronic states. rev-vdW-DF2's also tested for a magnet, and the other methods have spin only where it found one. Wavenumbers are with the slab held still, so by the reduced mass the stretch of a bond to one of its atoms is too low, by up to about half where that atom is much the lighter. Reactants and products are each at their lowest found, and apart, from runs that aren't among those timed here. Atoms count as bonded within 1.22 times the sum of their covalent radii plus 0.1 Å, and hollows of different stacking aren't told apart.", "search": "The learned potential PET-MAD began 32 scans, and refined the lowest, which it also tried at 24 other places. Another learned potential climbed from 32 copies of the lowest tops. A second search began from a low pose of Rh(cyclo[CH2CH2CHCHCH2CHCHCH])(EtCp)* that DFT had relaxed. DFT tried 2 of the lowest paths, and a lower one may exist. Moves between sites and conformers are taken to be faster than the step. One calculator jumped between all these structures, which is the likely cause of any warning on its trajectory's energy.", "known_errors": ["Against 15 barriers of small molecules on Ru, Rh, Ir and NiAl, derived from measurements (three are those of functionals that match molecular beams, one of them RPBE), the mean absolute error was 0.41 eV (46% of the mean size) in rev-vdW-DF2, 0.50 (55%) in r²SCAN+rVV10, 0.35 (39%) in optB88-vdW and 0.16 (18%) in RPBE. On average rev-vdW-DF2 put the 7 from the gas 0.56 eV (77%) too low, the 5 splittings on the surface 0.29 eV (31%) too low and the 3 recombinations 0.28 eV (22%) too high. In rev-vdW-DF2, 29 differences between them of over 0.2 eV (0.87 on average) were 58% off, and 86% had the right sign. So rev-vdW-DF2 missed our pass mark (0.2 eV and 25%, with differences under 50% off and 85% right in sign). RPBE met it. Trends between faces are barely tested. No measured case had a halogen, a precursor or a large ligand, or was on Mo or a silicide.", "In all 26 whole reactions that were checked against tabulated enthalpies (of metal halides, carbonyls and RuO₄), all four methods put the way from the gaseous precursor to the film too far uphill, by a mean 1.6 to 1.9 eV a molecule (47% to 57% of the mean size). Their spread doesn't show this error, and how it's shared among the steps is unknown.", "A random 162 steps were searched again on PET-MAD alone, about three times as hard and from another seed. In rev-vdW-DF2 its top was over 0.1 eV lower (about 14% of a typical barrier) in 24, and that much higher in 11. Only 10 of the lower ones were converged saddles that lead to the products, and those were at most 0.5 eV lower.", "As a test of the program alone, VASP made r²SCAN+rVV10 single points on the same structures for 1099 steps of smaller fragments without spin. Its barriers differed from our DFT code's by a mean 0.004 eV (0.6% of their mean size), and by at most 0.03."], "outcome": "The top is a saddle that was converged on DFT's forces, with a negative curvature along its mode. DFT relaxations from its two sides gave the structures before and after it. Those could stop at 0.05 eV/Å, so either may be a shelf and no true minimum. It's the highest point of a path of several stages, not all of which DFT followed. The saddle's mode hardly changes the reacting Rh–C distance, so it's mainly another motion, such as a turn, a slide or an approach to the slab. This stage only stretches the bond past its limit, and the step then ends over a later saddle, 0.10 eV lower in rev-vdW-DF2.", "top_above_the_reactants_eV": {"rev-vdW-DF2": 0.61, "r²SCAN+rVV10": 0.5, "optB88-vdW": 0.56, "RPBE": 1.07, "range": "0.57 eV, 83% of their mean size (0.11 eV without RPBE)"}, "reaction_energy_eV": {"rev-vdW-DF2": -0.46, "r²SCAN+rVV10": -0.43, "optB88-vdW": -0.64, "RPBE": -0.96, "range": "0.53 eV, 85% of their mean size (0.21 eV without RPBE)", "signs": "agree"}, "rates": {"about": "By transition-state theory, at kT/h over the highest in free energy of the top and the two sides, with no tunnelling, diffusion or count of equivalent paths. Where two fragments meet, a constant is per site, and is to be multiplied by both coverages. The adsorbate's atoms vibrate harmonically on a rigid slab, with imaginary modes and those under 50 cm⁻¹ raised to that, which understates the entropy of what is loosely bound.", "°C": [200, 300, 400], "forward": {"rev-vdW-DF2_zero_point_change_to_the_top_eV": 0.03, "rev-vdW-DF2_prefactor_over_the_top_at_300_°C_per_s": "6.1e+11", "log10_rate_constant_per_s": {"rev-vdW-DF2": [5.0, 6.2, 7.0], "r²SCAN+rVV10": [6.1, 7.1, 7.8], "optB88-vdW": [5.5, 6.6, 7.4], "RPBE": [0.1, 2.1, 3.6], "range": [6.0, 5.0, 4.2], "range_without_RPBE": [1.1, 0.9, 0.8]}}, "backward": {"rev-vdW-DF2_zero_point_change_to_the_top_eV": -0.09, "rev-vdW-DF2_prefactor_over_the_top_at_300_°C_per_s": "6.6e+10", "log10_rate_constant_per_s": {"rev-vdW-DF2": [0.5, 2.2, 3.5], "r²SCAN+rVV10": [1.9, 3.5, 4.5], "optB88-vdW": [-1.0, 1.1, 2.5], "RPBE": [-9.7, -6.2, -3.7], "range": [11.6, 9.7, 8.2], "range_without_RPBE": [2.9, 2.4, 2.0]}}}, "in_rev-vdW-DF2": {"apart": {"Rh(cyclo[CH2CH2CHCHCH2CHCHCH])(EtCp)*": "Rh to 4 Rh; C to 1 Rh (×6); H to 1 Rh (×2); C to 2 Rh", "Rh(EtCp)*": "Rh to 4 Rh", "cyclo[CH2CH2CHCHCH2CHCHCH]*": "C to 1 Rh (×5)"}, "along_the_path": {"before": {"eV_against_the_top_on_the_structures_mesh": -0.08, "parting_Rh1–C29_Å": 2.46, "bonded": "Rh to 4 Rh; C to 1 Rh (×9)"}, "top": {"eV_against_the_top_on_the_structures_mesh": 0.0, "parting_Rh1–C29_Å": 2.53, "bonded": "Rh to 4 Rh; C to 1 Rh (×9)"}, "after": {"eV_against_the_top_on_the_structures_mesh": -0.17, "parting_Rh1–C29_Å": 2.82, "bonded": "Rh to 4 Rh; C to 1 Rh (×9)"}}, "at_the_top": {"bonds_to_the_slab_Å": {"Rh1–Rh(s)": [2.49, 2.5, 2.53, 2.54], "C9–Rh(s)": [2.09], "C10–Rh(s)": [2.1], "C12–Rh(s)": [2.29], "C16–Rh(s)": [2.24], "C18–Rh(s)": [2.14], "C20–Rh(s)": [2.17], "C25–Rh(s)": [2.11], "C27–Rh(s)": [2.47], "C35–Rh(s)": [2.17]}, "own_bonds_Å": {"C2–C6": 1.53, "C6–C9": 1.52, "C9–C10": 1.5, "C10–C12": 1.48, "Rh1–C14": 2.02, "C12–C14": 1.49, "C9–C16": 1.49, "C14–C16": 1.49, "C18–C20": 1.43, "C20–C22": 1.52, "C22–C25": 1.52, "C25–C27": 1.44, "Rh1–C29": 2.53, "C27–C29": 1.51, "Rh1–H30": 1.91, "C29–H30": 1.14, "C29–C32": 1.55, "C18–C35": 1.47, "C32–C35": 1.54}, "bader_charge_e": -0.4, "bader_charges_e": {"Rh1": 0.16, "C2": 0.02, "C6": 0.05, "C9": -0.07, "C10": -0.1, "C12": -0.1, "C14": -0.09, "C16": -0.1, "C18": -0.11, "C20": -0.1, "C22": 0.06, "C25": -0.09, "C27": -0.11, "C29": -0.0, "C32": 0.03, "C35": -0.09}, "work_function_eV": {"clean": 5.37, "with_it": 4.17}, "d_band_centre_of_the_bonded_atoms_when_clean_eV": -1.69, "largest_move_of_a_slab_atom_Å": 0.28, "wavenumbers_cm-1": "12i 62 80 86 114 131 137 143 157 182 185 194 208 211 241 265 272 298 301 311 326 366 380 386 485 493 526 567 571 600 637 642 695 718 734 737 757 772 774 800 802 814 830 833 883 885 895 907 908 927 928 930 958 977 993 998 1003 1017 1024 1091 1101 1132 1157 1165 1169 1181 1195 1206 1229 1245 1259 1263 1283 1285 1299 1305 1307 1335 1341 1348 1377 1393 1399 1407 1426 1440 1446 1519 2480 2723 2823 2834 2847 2900 2908 2914 2927 2932 2932 2936 2943 2966 2975 2983 3002 3006 3030 3054", "structure_Å": "Rh1 0.00 0.00 1.63; C2 1.24 4.91 4.29; H3 1.81 5.68 4.83; H4 1.46 3.94 4.75; H5 0.17 5.12 4.44; C6 1.61 4.91 2.80; H7 1.40 5.91 2.37; H8 2.69 4.75 2.68; C9 0.85 3.85 2.01; C10 -0.64 3.87 1.98; H11 -1.17 4.71 2.45; C12 -1.12 2.49 2.24; H13 -2.10 2.36 2.71; C14 0.04 1.71 2.71; H15 0.04 1.37 3.77; C16 1.25 2.43 2.22; H17 2.22 2.24 2.69; C18 -2.18 -3.64 1.99; H19 -3.28 -3.85 2.01; C20 -1.35 -4.80 2.12; H21 -1.94 -5.73 2.24; C22 0.01 -4.93 2.79; H23 -0.07 -4.63 3.86; H24 0.23 -6.01 2.80; C25 1.24 -4.26 2.19; H26 2.15 -4.85 2.35; C27 1.47 -2.84 2.21; H28 2.53 -2.58 2.23; C29 0.69 -1.92 3.13; H30 1.06 -0.85 2.97; H31 1.15 -2.07 4.14; C32 -0.84 -1.98 3.36; H33 -1.03 -2.75 4.13; H34 -1.11 -1.03 3.84; C35 -1.83 -2.24 2.22; H36 -2.75 -1.65 2.40; Rh(s) -1.49 -1.49 0.21; Rh(s) -1.44 1.45 0.22; Rh(s) 1.40 -1.43 0.09; Rh(s) 1.45 1.46 0.21; Rh(s) 1.33 4.05 -0.02; Rh(s) -1.34 4.05 0.00; Rh(s) -1.35 -4.09 0.07; Rh(s) 1.33 -4.08 0.08"}}, "notes": ["Whatever has over nine atoms other than H is in a wider cell than the rest. Each energy is taken against its own cell's clean slab."], "doubts": ["Some of these results are doubtful; see the notes after them."], "notes_on_the_results": {"doubts": ["Rh(cyclo[CH2CH2CHCHCH2CHCHCH])(EtCp)* is 0.14 eV higher in rev-vdW-DF2 in the lowest pose found with no bond past the usual limit."]}, "run_times": ["a search for a fragment's poses with the learned potential PET-MAD (161 atoms): 2,453 s on 16 vCPUs (Intel Xeon).", "a search for a step's saddles with the learned potential PET-MAD, 2 runs (161 atoms): 3,823 to 6,644 s each on 16 vCPUs (AMD EPYC, Intel Xeon).", "rev-vdW-DF2 search for a saddle and its ends in our DFT code, with the learned potential PET-MAD choosing the steps, 3 runs (161 atoms): 2,492 to 5,280 s each on 16 vCPUs (AMD EPYC, Intel Xeon).", "rev-vdW-DF2 relaxation of a slab in our DFT code (125 atoms): 209 s on 16 vCPUs (Intel Xeon).", "a run of our DFT code that needed more memory, 2 runs (125 to 161 atoms): 234 to 1,071 s each on 16 vCPUs (AMD EPYC, Intel Xeon).", "rev-vdW-DF2 single point on a slab in our DFT code, with a search for lower electronic states, 2 runs (125 to 161 atoms): 443 to 957 s each on 32 vCPUs (AMD EPYC, Intel Xeon).", "r²SCAN+rVV10 single point on a slab in our DFT code, with a search for lower electronic states, 2 runs (125 to 161 atoms): 551 to 1,788 s each on 16 vCPUs (Intel Xeon).", "optB88-vdW single point on a slab in our DFT code, with a search for lower electronic states, 2 runs (125 to 161 atoms): 224 to 644 s each on 16 vCPUs (AMD EPYC, Intel Xeon).", "RPBE single point on a slab in our DFT code, with a search for lower electronic states, 2 runs (125 to 161 atoms): 101 to 196 s each on 16 vCPUs (AMD EPYC).", "rev-vdW-DF2 single point on a slab in our DFT code, with a search for lower electronic states (125 atoms): 273 s on 16 vCPUs (Intel Xeon).", "searches for saddles and their ends with a learned potential, and not DFT (161 atoms): 34 s on one shared H100.", "rev-vdW-DF2 force constants of an adsorbate by finite differences in our DFT code, 6 runs (161 atoms): 1,577 to 6,092 s each on 16 vCPUs (AMD EPYC, Intel Xeon)."]}